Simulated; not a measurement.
{"material": "amorphous SiO₂/largely crystalline HfO₂ with an oxide layer of 50% Cs and 50% Sc", "family": "dipole layers between amorphous silica and largely crystalline hafnia", "design": {"dopant": "Cs", "codopant": "Sc", "share": 50}, "added_cations_1e14_per_cm2": {"Cs": 3.63, "Sc": 3.63}, "method": "Learned potentials made this structure. NEP89 quenched the two films, and PET-MAD relaxed them, and then, with every mass set to 25 u, melted the middle of the stack at 5000 K, held it at 3200 K for 4.5 ps, cooled it to 1400 K in 9 ps and then to 100 K, and relaxed it. r²SCAN at 500 eV (PAW, Γ point, dipole correction) then relaxed it for up to 12 steps, towards 0.12 eV/Å. Atoms tagged 0 stayed where the potentials put them, and those tagged 2 moved as one body. The undoped stacks' and crystalline oxides' values were calculated beforehand in the DFT code, with the same PAW files. A threshold shift is the vacuum step of a blank, which is the same stack with a layer of HfO₂, less this stack's.", "check_against_measurements": "This method missed its check: for six elements, differences between mean shifts were 0.32 V off, where 0.25 was allowed and predicting no change gives 0.44. That supports a large change's direction, and not its size. The other quantities are unchecked. No measured shift was compared for Cs. Measured with Sc alone, in other stacks: −0.05 V for a whole film of its oxide, with fixed charge taken out (Adachi et al., ECS Transactions 11(4), 157, 2007).", "limits": "There is no silicon channel, gate metal or fixed charge, and the layer was put at the interface by hand. The potentials have no explicit long-range electrostatics. PET-MAD's energies favour large dipoles more than r²SCAN's do, so it probably exaggerates differences between layers. The slab's free faces can set its gap. The melt's height is fixed by an assumed volume for each oxide, which the added thickness mostly repeats.", "note": "This is one small glass. Its step scatters from glass to glass by 0.6 to 1.2 V, depending on the layer, so only the mean of many is a prediction. A state's shares are as the DFT code divides it among the atoms, and another division would give other shares.", "zero_of_the_shifts": "The blank only adds HfO₂ to HfO₂, which should shift nothing, yet its vacuum step lies 0.26 ± 0.05 V from that of the stack with no layer, for an unknown cause. So the zero of these shifts is unsure by about that much, and those from the blank were mostly more negative than the measured ones.", "threshold_shift_of_all_cells_V": {"mean": -1.004, "standard_error": 0.094, "cells": 127, "mean_from_the_stack_with_no_layer": -0.738}, "r2SCAN": {"vacuum_step_hafnia_less_silica_eV": -0.141, "slab_gap_eV": 3.931, "highest_filled_state_shares": {"O": 0.94, "Si": 0.0, "Hf": 0.04, "Sc": 0.01, "Cs": 0.0}, "lowest_empty_state_shares": {"O": 0.67, "Si": 0.2, "Hf": 0.03, "Sc": 0.03, "Cs": 0.07}, "threshold_shift_V": -1.21, "largest_force_left_eV_per_angstrom": 0.076, "dopants": {"Cs": {"effective_coordination_number": 5.1, "oxygen_bond_angstrom": 3.061, "share_of_its_oxygens_on_Si": 0.45, "share_of_its_oxygens_on_Hf": 0.5}, "Sc": {"effective_coordination_number": 4.41, "oxygen_bond_angstrom": 2.044, "share_of_its_oxygens_on_Si": 0.29, "share_of_its_oxygens_on_Hf": 0.64}}, "Si_O_Si_bridges": 45, "oxygens_on_one_Si": 5, "O_O_bonds": 0}, "structure_from_the_learned_potentials": {"cell_angstrom": [10.5, 10.5, 29.0], "elements": "O O O O Si O O Si O Si O Si O O O O O Si Si O O Si Si Si O Si O O O Si O O O Si Si O O O Si O Si O O Si O Si O O Si O O O O O Si O O O O O O Si O Si Si O O O Si O O Si O O Hf O O O O O Hf O Hf Hf O O O Hf Hf O Hf Hf O O Hf Hf O O O O O O O O O Hf O O Hf Hf O O O O O O O Hf O O O Hf Hf Hf O Hf Hf O O O Hf O O O Hf O O O Hf O Hf O Hf O O Sc O Sc O Cs Sc O O O O O Cs Cs Cs Sc", "tags": "1110101011001110101010100111111101010000011100000000000110011100111100011122121222121121222221111111221212212122121121211121112222122112211121221111111111111111", "positions_angstrom": [[1.596, 0.611, 11.556], [7.986, 8.307, 9.523], [9.704, 3.119, 13.138], [5.884, 2.443, 5.28], [0.122, 4.094, 12.264], [0.564, 1.267, 5.195], [6.241, 2.615, 11.632], [8.22, 1.629, 8.08], [8.849, 5.978, 9.025], [4.78, 4.918, 9.792], [4.979, 0.571, 7.045], [3.121, 4.092, 7.463], [7.756, 0.346, 14.805], [0.968, 9.359, 9.504], [0.398, 5.503, 13.065], [8.508, 2.124, 5.04], [7.615, 8.864, 12.138], [9.2, 8.319, 5.657], [1.589, 8.072, 8.8], [8.0, 7.351, 5.051], [5.626, 1.096, 9.53], [5.835, 0.018, 8.298], [8.648, 8.713, 10.978], [1.862, 1.843, 8.557], [3.276, 1.653, 5.411], [4.531, 7.686, 8.829], [8.023, 2.112, 9.628], [3.454, 4.875, 8.842], [10.158, 4.679, 10.789], [0.516, 0.106, 10.404], [5.947, 3.857, 9.405], [0.866, 6.686, 9.289], [7.012, 6.582, 7.328], [10.07, 6.102, 10.061], [3.934, 6.487, 5.95], [3.092, 8.063, 9.446], [9.583, 1.3, 7.277], [5.411, 6.386, 5.255], [4.66, 1.943, 6.23], [0.157, 7.94, 5.008], [6.974, 6.236, 5.727], [9.7, 7.732, 13.877], [2.895, 2.105, 9.793], [6.458, 2.424, 10.038], [1.915, 0.639, 7.466], [9.534, 1.0, 5.673], [1.792, 3.168, 7.595], [2.84, 7.321, 5.09], [8.152, 7.243, 8.288], [7.395, 0.229, 7.892], [2.162, 9.77, 5.204], [4.149, 7.168, 7.391], [7.429, 4.682, 5.409], [3.195, 5.057, 6.175], [1.643, 8.293, 5.588], [3.75, 2.153, 12.293], [5.244, 6.509, 9.71], [9.048, 9.944, 5.406], [7.467, 2.858, 7.322], [9.717, 7.294, 11.246], [4.37, 4.548, 11.305], [4.922, 3.346, 12.303], [4.41, 3.12, 7.319], [1.981, 0.748, 5.82], [2.405, 2.041, 11.382], [0.51, 1.438, 9.44], [5.443, 9.022, 8.741], [1.503, 3.284, 11.895], [7.337, 3.072, 5.714], [9.196, 7.953, 7.26], [1.437, 8.235, 7.184], [0.257, 7.158, 12.838], [6.53, 1.789, 17.53], [7.745, 5.841, 19.852], [2.143, 0.434, 23.564], [0.39, 6.833, 23.988], [5.596, 6.792, 18.651], [2.146, 9.681, 21.98], [7.041, 3.294, 20.342], [5.644, 9.688, 21.976], [9.142, 0.436, 23.562], [5.643, 7.161, 22.177], [9.309, 9.248, 19.791], [5.643, 0.438, 23.561], [4.512, 5.742, 15.757], [1.612, 7.858, 12.582], [5.643, 1.911, 22.171], [7.692, 0.074, 16.835], [7.394, 8.275, 22.46], [7.394, 4.393, 23.933], [5.643, 5.688, 23.565], [0.394, 3.021, 22.462], [3.894, 4.392, 23.937], [8.068, 8.651, 16.236], [4.114, 5.686, 17.635], [10.203, 1.868, 18.713], [4.239, 0.505, 19.494], [6.272, 9.393, 17.84], [2.697, 7.065, 17.695], [9.084, 2.056, 16.572], [0.393, 4.391, 23.933], [9.144, 7.156, 22.168], [0.138, 0.507, 20.155], [7.396, 6.835, 23.987], [3.614, 5.655, 19.868], [7.394, 3.025, 22.459], [2.143, 7.154, 22.174], [3.943, 3.024, 20.342], [3.892, 8.273, 22.464], [7.545, 3.612, 17.176], [7.393, 9.643, 23.935], [0.392, 9.64, 23.931], [5.667, 4.099, 18.325], [2.143, 1.904, 22.173], [2.006, 9.34, 18.672], [9.16, 0.095, 18.226], [3.891, 6.834, 23.992], [9.55, 5.047, 19.972], [9.144, 1.907, 22.173], [9.229, 7.691, 18.558], [3.881, 8.411, 20.382], [2.232, 7.449, 19.575], [3.892, 3.024, 22.462], [5.678, 9.438, 19.771], [7.428, 8.514, 20.358], [2.198, 0.258, 19.881], [2.143, 5.684, 23.566], [5.642, 4.439, 21.978], [3.892, 1.584, 23.988], [3.894, 9.642, 23.937], [5.685, 2.045, 19.416], [7.392, 1.585, 23.986], [9.141, 9.684, 21.977], [1.663, 1.834, 18.572], [5.91, 5.202, 20.017], [9.144, 4.434, 21.976], [0.393, 1.582, 23.991], [0.313, 3.282, 20.309], [2.29, 4.046, 19.667], [9.226, 3.814, 18.416], [9.143, 5.687, 23.56], [0.471, 8.261, 20.435], [0.394, 8.27, 22.459], [2.145, 4.433, 21.981], [6.578, 7.147, 14.156], [7.428, 7.381, 17.779], [2.721, 4.224, 17.772], [7.912, 8.558, 14.19], [5.178, 3.986, 13.704], [2.604, 3.319, 15.035], [8.577, 2.175, 14.569], [9.581, 10.074, 10.945], [7.422, 5.605, 16.734], [7.358, 3.547, 15.195], [0.906, 5.734, 19.61], [6.832, 0.568, 19.954], [4.406, 8.174, 12.337], [0.153, 6.402, 16.341], [3.74, 9.245, 16.21], [6.222, 5.398, 14.87]]}, "structure_after_r2SCAN": {"cell_angstrom": [10.5, 10.5, 29.0], "elements": "O O O O Si O O Si O Si O Si O O O O O Si Si O O Si Si Si O Si O O O Si O O O Si Si O O O Si O Si O O Si O Si O O Si O O O O O Si O O O O O O Si O Si Si O O O Si O O Si O O Hf O O O O O Hf O Hf Hf O O O Hf Hf O Hf Hf O O Hf Hf O O O O O O O O O Hf O O Hf Hf O O O O O O O Hf O O O Hf Hf Hf O Hf Hf O O O Hf O O O Hf O O O Hf O Hf O Hf O O Sc O Sc O Cs Sc O O O O O Cs Cs Cs Sc", "tags": "1110101011001110101010100111111101010000011100000000000110011100111100011122121222121121222221111111221212212122121121211121112222122112211121221111111111111111", "positions_angstrom": [[1.554, 0.62, 11.553], [7.968, 8.302, 9.516], [9.704, 3.129, 13.154], [5.884, 2.443, 5.28], [0.109, 4.101, 12.267], [0.564, 1.267, 5.195], [6.221, 2.604, 11.627], [8.22, 1.629, 8.08], [8.846, 5.971, 9.01], [4.776, 4.911, 9.797], [4.979, 0.571, 7.045], [3.121, 4.092, 7.463], [7.729, 0.292, 14.794], [0.964, 9.377, 9.477], [0.378, 5.52, 13.054], [8.508, 2.124, 5.04], [7.599, 8.863, 12.136], [9.2, 8.319, 5.657], [1.581, 8.074, 8.807], [8.0, 7.351, 5.051], [5.624, 1.101, 9.518], [5.835, 0.018, 8.298], [8.625, 8.704, 10.976], [1.862, 1.843, 8.557], [3.276, 1.653, 5.411], [4.522, 7.686, 8.835], [8.02, 2.114, 9.626], [3.452, 4.868, 8.844], [10.145, 4.681, 10.788], [0.496, 0.106, 10.391], [5.946, 3.857, 9.4], [0.845, 6.692, 9.277], [7.012, 6.582, 7.328], [10.056, 6.102, 10.06], [3.934, 6.487, 5.95], [3.084, 8.059, 9.443], [9.583, 1.3, 7.277], [5.411, 6.386, 5.255], [4.66, 1.943, 6.23], [0.157, 7.94, 5.008], [6.974, 6.236, 5.727], [9.791, 7.814, 13.858], [2.887, 2.095, 9.793], [6.454, 2.423, 10.038], [1.915, 0.639, 7.466], [9.534, 1.0, 5.673], [1.792, 3.168, 7.595], [2.84, 7.321, 5.09], [8.152, 7.243, 8.288], [7.395, 0.229, 7.892], [2.162, 9.77, 5.204], [4.149, 7.168, 7.391], [7.429, 4.682, 5.409], [3.195, 5.057, 6.175], [1.643, 8.293, 5.588], [3.727, 2.127, 12.279], [5.237, 6.501, 9.706], [9.048, 9.944, 5.406], [7.467, 2.858, 7.322], [9.681, 7.29, 11.232], [4.366, 4.529, 11.306], [4.898, 3.315, 12.305], [4.41, 3.12, 7.319], [1.981, 0.748, 5.82], [2.379, 2.038, 11.38], [0.499, 1.443, 9.425], [5.435, 9.021, 8.723], [1.492, 3.294, 11.882], [7.337, 3.072, 5.714], [9.196, 7.953, 7.26], [1.437, 8.235, 7.184], [0.273, 7.169, 12.792], [6.448, 1.716, 17.47], [7.623, 5.752, 19.807], [2.036, 0.36, 23.506], [0.284, 6.759, 23.931], [5.494, 6.737, 18.617], [2.04, 9.607, 21.922], [6.915, 3.212, 20.269], [5.537, 9.614, 21.919], [9.035, 0.361, 23.504], [5.537, 7.087, 22.12], [9.212, 9.176, 19.748], [5.536, 0.364, 23.503], [4.481, 5.773, 15.69], [1.615, 7.826, 12.403], [5.536, 1.837, 22.113], [7.604, -0.012, 16.818], [7.288, 8.201, 22.402], [7.287, 4.319, 23.876], [5.536, 5.614, 23.507], [0.288, 2.946, 22.404], [3.788, 4.318, 23.879], [8.012, 8.575, 16.219], [4.024, 5.678, 17.559], [10.124, 1.809, 18.669], [4.127, 0.422, 19.406], [6.163, 9.311, 17.768], [2.612, 7.056, 17.631], [9.053, 2.003, 16.565], [0.287, 4.316, 23.876], [9.037, 7.082, 22.11], [0.045, 0.455, 20.12], [7.29, 6.761, 23.929], [3.513, 5.592, 19.792], [7.287, 2.951, 22.402], [2.037, 7.08, 22.116], [3.839, 2.964, 20.278], [3.785, 8.199, 22.406], [7.457, 3.548, 17.186], [7.287, 9.569, 23.877], [0.285, 9.566, 23.873], [5.555, 4.035, 18.246], [2.037, 1.83, 22.115], [1.859, 9.299, 18.656], [9.073, 0.017, 18.188], [3.784, 6.759, 23.934], [9.444, 5.003, 19.93], [9.038, 1.833, 22.115], [9.147, 7.603, 18.536], [3.764, 8.346, 20.324], [2.117, 7.386, 19.52], [3.786, 2.95, 22.404], [5.564, 9.355, 19.711], [7.319, 8.437, 20.285], [2.094, 0.194, 19.881], [2.036, 5.61, 23.508], [5.536, 4.365, 21.921], [3.786, 1.51, 23.93], [3.788, 9.568, 23.88], [5.565, 1.96, 19.351], [7.286, 1.511, 23.928], [9.034, 9.61, 21.919], [1.58, 1.782, 18.538], [5.778, 5.116, 19.963], [9.038, 4.359, 21.918], [0.286, 1.508, 23.934], [0.21, 3.225, 20.253], [2.188, 3.986, 19.587], [9.137, 3.764, 18.384], [9.036, 5.612, 23.502], [0.368, 8.194, 20.391], [0.288, 8.196, 22.402], [2.039, 4.358, 21.923], [6.739, 6.987, 14.079], [7.328, 7.312, 17.776], [2.624, 4.211, 17.691], [7.932, 8.512, 14.192], [5.135, 3.931, 13.715], [2.593, 3.255, 15.047], [8.566, 2.12, 14.591], [9.564, 10.061, 10.915], [7.346, 5.534, 16.728], [7.318, 3.468, 15.197], [0.816, 5.671, 19.549], [6.711, 0.488, 19.888], [4.412, 7.835, 12.48], [0.031, 6.273, 16.313], [3.443, 9.447, 16.286], [6.228, 5.324, 14.883]]}, "run_times": ["melt and quench of 2 cells with the learned potential PET-MAD, 64 runs (160 atoms): 2,066 to 4,854 s each on 4 vCPUs (AMD EPYC, Intel Xeon).", "r²SCAN relaxation, 127 runs (160 atoms): 124 to 1,353 s each on 16 vCPUs (AMD EPYC, Intel Xeon).", "HSE06 single point, 4 runs (160 atoms): 469 to 1,361 s each on 16 vCPUs (AMD EPYC, Intel Xeon)."]}